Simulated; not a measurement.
{"formula": "YFeAl", "space_group": "Imma", "property": "electric field gradients and quadrupole couplings", "method": {"name": "r²SCAN", "program": "dft", "known_error": "In our tests on 74 crystals, none a known magnet or with a U, 83 quadrupole couplings lay typically 10% from the measured ones, but small ones can be far off, and in four salts with nearly degenerate d orbitals Fe's Mössbauer splittings were mostly 1.6 to 3 times too large."}, "notes": ["The gradients are for atoms at rest. Vzz is the tensor's principal value of largest size. A coupling is the size of eQVzz/h, for the isotope's tabulated quadrupole moment Q (Stone, IAEA, INDC(NDS)-0833, 2021).", "The remaining notes are on the crystal's structure and ground state.", "r²SCAN puts the magnetic metals Cr, Fe and Co too low in energy beside many of their compounds, so one that has been made can seem unstable, most of all where that element is among its competing phases.", "r²SCAN can give a metal moments that are too large, or that the real one lacks, and can choose the wrong order."], "caution": "Some of these results are doubtful; see the notes after them.", "values": {"sites": {"Y": {"Vzz_1e21_V_per_m2": -2.53, "asymmetry": 0.72}, "Fe": {"Vzz_1e21_V_per_m2": 3.32, "asymmetry": 0.82}, "Al": {"Vzz_1e21_V_per_m2": 1.41, "asymmetry": 0.02, "isotope": "27Al", "quadrupole_coupling_size_MHz": 4.99, "highest_NQR_line_MHz": 1.5}}}, "structure": {"cell": {"a": 5.379, "b": 5.496, "c": 7.578}, "sites": [["Y", "4e", 0, 0.25, 0.6218], ["Fe", "4c", 0.25, 0.25, 0.25], ["Al", "4a", 0, 0, 0]], "relaxed_in": "r²SCAN", "starting_structure": "a calculated one from the Materials Project"}, "ground_state": {"method": "r²SCAN", "program": "dft", "energy_above_hull_meV_per_atom": 50, "magnetic_order": "antiferromagnetic", "kind_of_order_is_decided_in_this_method": false}, "notes_on_the_results": {"notes": ["Among the atoms of Al, Vzz lies along 2 different directions.", "By Löwdin's projections, Al's p orbital along the axis of Vzz holds 0.77 electrons, and the two across it 0.96 each on average. These counts move charge from anions to cations, so they compare only between sites with like neighbours, and to about 0.03 electron. In our tests an imbalance of under 0.2 electron followed the gradient poorly.", "At Y and Fe, a coarser mesh of k-points may change the gradient by up to a quarter, or by 0.04 × 10²¹ V/m² where it is small.", "The gradients are those of the magnetic state, whose order, uneven filling of the orbitals or slight distortion can give a site a gradient or an asymmetry that the structure's symmetry forbids. Where it makes a site's atoms differ, the largest is given. Vzz runs from +1.22 to +1.41 at Al. An NQR line leaves out the hyperfine field of that order, which would split it.", "Where the asymmetry is near 1, Vzz's sign and axis say little.", "The remaining notes are on the crystal's structure and ground state.", "Another structure of this formula, one from the Materials Project in space group Amm2, lies 18 meV per atom below the crystal.", "The magnetic order is undecided, since the lowest states are too close to rank with confidence.", "In its magnetic order, a distortion strains the crystal by up to 0.3%, which is averaged out in the structure that is given."]}, "run_times": {"this_property": ["r²SCAN single point with electric field gradients, 2 runs (12 atoms, spin-polarised): 28 s (405 k-points) and 56 s (864 k-points) on 16 vCPUs (AMD EPYC).", "r²SCAN single point (12 atoms, 500 k-points, spin-polarised): 21 s on 16 vCPUs (AMD EPYC).", "Together these used 28 vCPU-minutes."]}}